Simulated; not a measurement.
{"formula": "HfAu2Zn", "space_group": "Fm-3m", "property": "Bader charges", "method": {"name": "r²SCAN, with Bader's analysis of the density", "program": "our DFT code", "known_error": "In our tests on over 100 crystals, our DFT code's and VASP's mean charges of an element differed by 0.01 e in the median, and by about 0.3 e at most, in perchlorates, where our DFT code's match a calculation with all the electrons."}, "notes": ["A Bader charge is not an oxidation state: in a salt it's usually smaller, and in an alloy it also counts how the atoms share the space.", "Our own script averages the atoms' charges, and gives any maximum of the density on a bond between two like atoms of a non-metal or metalloid to those atoms.", "Electrons between the atoms, as in an electride, count as an atom's unless the density has a maximum there.", "The values leave out spin–orbit coupling."], "values": {"mean_charges_e": {"Hf": 1.87, "Au": -1.13, "Zn": 0.39}, "mean_basin_volumes_Å3": {"Hf": 13.0, "Au": 22.0, "Zn": 12.8}}, "structure": {"cell": {"a": 6.538}, "sites": [["Hf", "4a", 0, 0, 0], ["Au", "8c", 0.25, 0.25, 0.25], ["Zn", "4b", 0.5, 0.5, 0.5]], "relaxed_in": "r²SCAN", "starting_structure": "a calculated one from the Materials Project"}, "ground_state": {"method": "r²SCAN", "program": "our DFT code", "energy_above_hull_meV_per_atom": 10, "magnetic_order": "none"}, "run_times": {"this_property": ["Our DFT code, r²SCAN single point with Bader charges (4 atoms, 15×15×15 k-mesh): 12 s on 4 vCPUs (AMD EPYC)."]}}